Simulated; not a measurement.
{"formula": "Cs2PtH6", "space_group": "Fm-3m", "property": "Seebeck coefficient against doping and temperature", "of": {"carriers": "electrons"}, "method": {"name": "Boltzmann equation at a constant relaxation time, on r²SCAN's bands with spin–orbit coupling", "program": "The DFT code and BoltzTraP2 26.3.1", "known_error": "In our only tests with gaps over 1 eV in r²SCAN, on three oxides and TiCoSb, whose gaps reach 2.2 eV, it fell short of all 14 measured coefficients, typically by a third."}, "notes": ["BoltzTraP2 interpolated the bands from 60 k-points that symmetry leaves distinct, and misses further points near the edges by about 1 meV.", "Each mass is that of one parabolic band with as many electrons and the same conductivity or Seebeck coefficient.", "While one sign of carrier conducts, the coefficient depends on how the relaxation time changes with energy, and not on its length. The second set of values has scattering in proportion to the density of states, which in doped crystals missed measurements by more, nearly always falling short, and sometimes had the wrong sign.", "The highest power factor is sought among the dopings of 10¹⁷ to 10²¹ per cm³ that give the coefficient the carriers' own sign, and leave the Fermi level within 0.5 eV of the gap.", "Doping only moves the Fermi level in the static crystal's bands, which is crude at 10²¹ per cm³. Phonon drag and polarons are left out, and whether the crystal can be so doped or so heated isn't calculated.", "The remaining notes are on the crystal's structure and ground state.", "The gap in r²SCAN is typically 20 to 30% too narrow, by our tests.", "With spin–orbit coupling a gap in r²SCAN is usually too narrow, so it needn't be nearer the real one than the gap without."], "values": {"net_doping_per_cm3": [1e+18, 1e+19, 1e+20, 1e+21], "seebeck_coefficient_microvolt_per_K": {"300 K": [-597, -400, -210, -70], "600 K": [-688, -490, -294, -116], "900 K": [-733, -534, -337, -146]}, "seebeck_coefficient_with_scattering_by_density_of_states_microvolt_per_K": {"300 K": [-542, -346, -161, -48], "600 K": [-640, -442, -249, -99], "900 K": [-700, -502, -307, -137]}, "conductivity_over_relaxation_time_1e18_per_ohm_m_s": {"300 K": [0.029, 0.29, 2.9, 27], "600 K": [0.028, 0.28, 2.7, 26], "900 K": [0.026, 0.26, 2.6, 25]}, "fermi_level_above_the_conduction_band_bottom_eV": {"300 K": [-0.11, -0.05, 0.02, 0.15], "600 K": [-0.29, -0.17, -0.04, 0.13], "900 K": [-0.48, -0.3, -0.11, 0.11]}, "conductivity_mass_in_electron_masses": {"300 K": [0.97, 0.97, 0.98, 1.1], "600 K": [1.0, 1.0, 1.0, 1.1], "900 K": [1.1, 1.1, 1.1, 1.1]}, "seebeck_mass_in_electron_masses": {"300 K": [2.2, 2.2, 2.3, 2.4], "600 K": [2.3, 2.3, 2.3, 2.2], "900 K": [2.1, 2.1, 2.1, 2.0]}, "highest_power_factor_over_relaxation_time_1e10_W_per_m_K2_s": {"300 K": 15, "600 K": 37, "900 K": 54}, "doping_at_that_power_factor_per_cm3": {"300 K": 4e+20, "600 K": 6e+20, "900 K": 8e+20}, "seebeck_coefficient_at_that_power_factor_microvolt_per_K": {"300 K": -120, "600 K": -152, "900 K": -168}, "gap_of_these_bands_eV": 4.12}, "structure": {"cell": {"a": 8.978}, "sites": [["Cs", "8c", 0.25, 0.25, 0.25], ["Pt", "4a", 0, 0, 0], ["H", "24e", 0.1828, 0, 0]], "relaxed_in": "r²SCAN", "starting_structure": "a calculated one from the Materials Project"}, "ground_state": {"method": "r²SCAN", "program": "dft", "energy_above_hull_meV_per_atom": 0, "magnetic_order": "none"}, "notes_on_the_results": {"notes": ["The bands have a gap of 4.12 eV, against a gap of 4.25 eV without spin–orbit coupling.", "Within 0.3 eV of their bottom, the conduction bands have minima at X (3 valleys). Valleys with a barrier of under 15 meV between them count as one."]}, "run_times": {"this_property": ["r²SCAN+SOC single point with band energies (9 atoms, 4×4×4 k-mesh, bands at 16 k-points): 11 s on 4 vCPUs (AMD EPYC).", "r²SCAN+SOC single point with band energies, 2 runs (9 atoms, 4×4×4 k-mesh): 6 s (bands at 20 k-points) and 9 s (bands at 44 k-points) on 16 vCPUs (AMD EPYC).", "BoltzTraP2, band interpolation and Boltzmann transport (9 atoms, 9 bands, 60 irreducible k-points): 6 s on 4 vCPUs (Intel Xeon).", "BoltzTraP2, band interpolation and search for valleys (9 atoms, 9 bands, 60 irreducible k-points): 2 s on 4 vCPUs (Intel Xeon).", "Together these used 5.3 vCPU-minutes."]}}